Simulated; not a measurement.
{"formula": "Y3Cu4Ga2", "space_group": "C2/m", "property": "Bader charges", "method": {"name": "r²SCAN, with Bader's analysis of the density", "program": "our DFT code", "known_error": "In our tests on over 100 crystals, our DFT code's and VASP's mean charges of an element differed by 0.01 e in the median, and by about 0.3 e at most, in perchlorates, where our DFT code's match a calculation with all the electrons."}, "notes": ["Sites are numbered by element in the order of the structure's list, and are given only where an element's atoms differ by 0.05 e or more.", "A Bader charge is not an oxidation state: in a salt it's usually smaller, and in an alloy it also counts how the atoms share the space.", "Our own script averages the atoms' charges, and gives any maximum of the density on a bond between two like atoms of a non-metal or metalloid to those atoms.", "Electrons between the atoms, as in an electride, count as an atom's unless the density has a maximum there."], "values": {"mean_charges_e": {"Y": 1.68, "Cu": -0.87, "Ga": -0.78}, "charges_of_unlike_sites_e": {"Y1": 1.72, "Y2": 1.65, "Cu1": -0.81, "Cu2": -0.93}, "mean_basin_volumes_Å3": {"Y": 15.8, "Cu": 19.6, "Ga": 21.5}}, "structure": {"cell": {"a": 10.348, "b": 4.279, "c": 8.208, "beta": 111.88}, "sites": [["Y", "2a", 0, 0, 0], ["Y", "4i", 0.3528, 0, 0.3145], ["Cu", "4i", 0.0842, 0, 0.4152], ["Cu", "4i", 0.2768, 0, 0.9398], ["Ga", "4i", 0.3573, 0, 0.6916]], "relaxed_in": "r²SCAN", "starting_structure": "a calculated one from the Alexandria database"}, "ground_state": {"method": "r²SCAN", "program": "our DFT code", "energy_above_hull_meV_per_atom": 27, "magnetic_order": "none"}, "run_times": {"this_property": ["Our DFT code, r²SCAN single point with Bader charges (9 atoms, 576 k-points): 19 s on 16 vCPUs (AMD EPYC)."]}}